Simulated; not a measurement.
{"step": "AlCl3* → AlCl2* + Cl*", "covered_by": "N(CH3)2*, 5 in the cell, or 3.6 a nm²", "face": "Al₃Ta(110)", "about": "Part of a network of reactions for the thermal atomic layer deposition of Al3Ta on itself. The slab was cut from the crystal at rev-vdW-DF2's lattice (a = 3.846, c = 8.550 Å), and is 8.1 Å thick, with its lowest 57% of atoms held and Al outermost. In rev-vdW-DF2 it had the lowest surface energy of 23 endings of 9 low-index faces that aren't polar, each in its smallest cell, at chemical potentials midway between those of the film's equilibria with its two neighbouring solids. In rev-vdW-DF2's tests of this slab with Cl, CO and an adatom, a finer k-mesh than the energies' moved an energy of adsorption by up to 0.01 eV (0.7%), a wider cell (where the site was the same) by 0.01 eV (0.6%), and more held layers by 0.04 eV (2.3%), where the percentages are of those energies' mean size.", "method": "Plane-wave PAW DFT in our DFT code. rev-vdW-DF2 made the structures and vibrations, from starts that learned potentials proposed, and r²SCAN+rVV10, optB88-vdW and RPBE are single points on those structures. optB88-vdW is close kin to rev-vdW-DF2, so their agreement shows little. RPBE has no dispersion, so it binds large fragments too weakly, to the slab and to each other. A star marks what is adsorbed. Energies are electronic, with no zero-point energy unless they say so. PET-MAD ran with D3 dispersion. The slab is Al66Ta18, with its lowest 48 atoms held, in a cell of 1.40 nm² by 25 Å, with a dipole correction. Its k-mesh is 2×2 shifted for structures and 3×3 for energies, which are extrapolated from a Gaussian smearing of 0.2 eV. Each energy had a search for lower electronic states. rev-vdW-DF2's also tested for a magnet, and the other methods have spin only where it found one. In a bond or a structure the slab's atoms are marked (s) and the layer's (l), and z is from the slab's highest atom under the layer alone. Atoms count as bonded within 1.22 times the sum of their covalent radii plus 0.1 Å, and hollows of different stacking aren't told apart. Wavenumbers are with the slab held still, so by the reduced mass the stretch of a bond to one of its atoms is too low, by up to about half where that atom is much the lighter. The layer is held still too, so the stretch of a heavy atom's bond to one of its light atoms can be several times too low. The layer's copies are spectators, and whatever the equation names is added to them. Every structure has that same count, which stay whole on the slab but are arranged anew, and its energy is taken against the layer alone, as its own search arranged it, which needn't be the lowest way. What is added can squeeze the spectators into the rest of a small cell, which can cost more than on a wide face at this coverage. Only a metal atom that is added, bare or in a complex, may bond to spectators, and not if one of its ligands is their like. Any other bond to one counts as another species, and so as another step. Whether such a layer would form, or last at a process's temperature, isn't tested here. Each reactant and product is at its lowest found, in a cell of its own with the whole layer. But AlCl3* was sought by landing the free molecule, so a lower form may lie behind a barrier. A path may pass through such a form, and the values still count from the given one.", "the_layer_alone_in_rev-vdW-DF2": {"copies_by_their_bonds": {"N to 2 Al": 5}}, "search": "The learned potential PET-MAD began 18 scans and 40 guesses with the bonds half made, tried tops in 32 further arrangements of the spectators, and refined the lowest. DFT tried 4 of its lowest paths, and a lower one may exist. Moves between sites, of the spectators too, are taken to be faster than the step.", "known_errors": ["Against 15 barriers of small molecules on Ru, Rh, Ir and NiAl, derived from measurements (three are those of functionals that match molecular beams, one of them RPBE), the mean absolute error was 0.41 eV (46% of the mean size) in rev-vdW-DF2, 0.50 (55%) in r²SCAN+rVV10, 0.35 (39%) in optB88-vdW and 0.16 (18%) in RPBE. On average rev-vdW-DF2 put the 7 from the gas 0.56 eV (77%) too low, the 5 splittings on the surface 0.29 eV (31%) too low and the 3 recombinations 0.28 eV (22%) too high. In rev-vdW-DF2, 29 differences between them of over 0.2 eV (0.87 on average) were 58% off, and 86% had the right sign. So rev-vdW-DF2 missed our pass mark (0.2 eV and 25%, with differences under 50% off and 85% right in sign). RPBE met it. Trends between faces are barely tested. No measured case had a halogen, a precursor or a large ligand, or was on Mo or a silicide.", "In all 26 whole reactions that were checked against tabulated enthalpies (of metal halides, carbonyls and RuO₄), all four methods put the way from the gaseous precursor to the film too far uphill, by a mean 1.6 to 1.9 eV a molecule (47% to 57% of the mean size). Their spread doesn't show this error, and how it's shared among the steps is unknown.", "That check is of clean faces. Among spectators only two values were checked, water's binding among O on Ru and CO's barrier to burning among O on Rh (with 0.44 of a layer, against the measured 0.5), and the mean absolute error was 0.18 eV (20% of the mean size) in rev-vdW-DF2, 0.33 (37%) in r²SCAN+rVV10, 0.18 (21%) in optB88-vdW and 0.27 (30%) in RPBE. These are too few for a pass.", "A lower arrangement may exist. A fragment that is no step's reactant has seldom had such a start.", "Of 161 random states and tops on covered faces, a search twice as long from another seed found one lower by over 0.1 eV for 29 (18%), by 1.12 eV at most, and only a higher one for 25. It found one for 1 of the 2 that had none.", "In 14 random cases with no spin in the narrower cells, VASP's r²SCAN+rVV10 gave the saddles' heights over their two ends within 0.008 eV of this program's on average (1.0% of their mean size), and 0.04 eV at worst."], "outcome": "On the lowest proposed path DFT found no saddle, and its products relaxed straight back to the reactants. The path may rise further, so the barrier is a lower bound for it. The top is no stationary point: DFT relaxed it with its reacting coordinates held where PET-MAD's path was highest, and with springs on any other bond within the adsorbate that was about to part.", "top_above_the_reactants_eV": {"covered": {"rev-vdW-DF2": 0.89, "r²SCAN+rVV10": 0.94, "optB88-vdW": 0.91, "RPBE": 0.95, "range": "0.06 eV, 7% of their mean size (0.05 eV without RPBE)"}, "clean": {"rev-vdW-DF2": 0.54, "r²SCAN+rVV10": 0.63, "optB88-vdW": 0.54, "RPBE": 0.44}}, "top_above_the_free_molecule_eV": {"covered": {"rev-vdW-DF2": -0.89, "r²SCAN+rVV10": -1.04, "optB88-vdW": -0.9, "RPBE": 0.91, "range": "1.95 eV, 209% of their mean size (0.15 eV without RPBE)", "signs": "differ, but only by RPBE's"}, "clean": {"rev-vdW-DF2": -1.78, "r²SCAN+rVV10": -1.81, "optB88-vdW": -1.77, "RPBE": -1.01}}, "entrance": "PET-MAD pressed the molecule through the layer onto the slab and lifted it off in several ways, and DFT relaxed only the highest point of the lowest one or two, with the height of its centre held and springs that keep its bonds from stretching far, which can raise it. A point whose layer then moved by over 0.8 Å is passed over, so the easiest way in may be lower. It lay 5.0 Å from the slab, and at -0.38 eV against the free molecule in rev-vdW-DF2. So no clear barrier over the gas was seen, but the potential may hide one further in.", "rates": {"about": "By transition-state theory, at kT/h over the highest in free energy of the top and the two sides, with no tunnelling, diffusion or count of equivalent paths. Where two fragments meet, a constant is per site, and is to be multiplied by both coverages. The adsorbate's atoms vibrate harmonically on a rigid slab, with imaginary modes and those under 50 cm⁻¹ raised to that, which understates the entropy of what is loosely bound. They leave out the layer's own vibrations and the entropy of its arrangements. The products apart have no energy here, so no rise to them is counted.", "°C": [200, 300, 400], "forward": {"rev-vdW-DF2_zero_point_change_to_the_top_eV": -0.01, "rev-vdW-DF2_prefactor_over_the_top_at_300_°C_per_s": "2.6e+12", "log10_rate_constant_per_s": {"rev-vdW-DF2": [3.0, 4.7, 5.8], "r²SCAN+rVV10": [2.5, 4.2, 5.5], "optB88-vdW": [2.7, 4.4, 5.6], "RPBE": [2.4, 4.1, 5.4], "range": [0.6, 0.6, 0.4], "range_without_RPBE": [0.5, 0.5, 0.3]}}, "from_the_gas": {"about": "Of an ideal gas that is trapped at every collision, and then either leaves or takes this step, on 15 sites a nm². It assumes a free way to where the path begins, which may be a ready hole in the layer, so the real chance may be orders of magnitude lower.", "collisions_per_site_and_s_at_10_Pa": [7000.0, 6400.0, 5900.0], "log10_chance_per_collision_if_the_way_in_is_free": {"rev-vdW-DF2": [0.0, 0.0, 0.0], "r²SCAN+rVV10": [0.0, 0.0, 0.0], "optB88-vdW": [0.0, 0.0, 0.0], "RPBE": [-15.3, -13.5, -12.1], "range": [15.3, 13.5, 12.1], "range_without_RPBE": [0.0, 0.0, 0.0]}}}, "in_rev-vdW-DF2": {"apart": {"AlCl3*": "Al to 2 Al and 1 Ta; Cl to 1 Al (×2)"}, "along_the_path": {"before": {"eV_against_the_top_on_the_structures_mesh": -0.88, "parting_Al1–Cl4_Å": 2.38, "bonded": "Al to 2 Al and 1 Ta; Cl to 1 Al (×2)"}, "top": {"eV_against_the_top_on_the_structures_mesh": 0.0, "parting_Al1–Cl4_Å": 4.08, "bonded": "Al to 3 Al and 1 Ta; Cl to 1 Al; Cl to 2 Al"}}, "at_the_top": {"bonds_to_the_slab_Å": {"Al1–Ta(s)": [2.63], "Al1–Al(s)": [2.71, 2.85, 3.17], "Cl2–Al(s)": [2.5], "Cl4–Al(s)": [2.45, 2.52]}, "own_bonds_Å": {"Al1–Cl2": 2.34, "Al1–Cl3": 2.19}, "bader_charge_e": -1.39, "bader_charges_e": {"Al1": 1.1, "Cl2": -0.86, "Cl3": -0.8, "Cl4": -0.83}, "work_function_eV": {"the_layer_alone": 3.1, "with_it": 3.67}, "wavenumbers_cm-1": "75 93 124 137 148 154 173 178 193 201 324 445", "to_the_nearest_spectators_Å": ["Cl4–H(l) 2.26", "Cl4–H(l) 2.46", "Cl4–H(l) 2.58"], "structure_Å": "Al1 0.00 0.00 1.29; Cl2 -0.72 1.95 2.36; Cl3 0.54 -1.07 3.12; Cl4 3.20 2.41 2.07; Ta(s) 0.59 0.08 -1.27; Al(s) -0.76 2.37 -0.10; Al(s) 2.05 -2.04 -0.01; Al(s) -0.90 -2.18 -0.06; Al(s) 4.74 2.35 0.08; Al(s) 1.99 2.31 -0.06; H(l) 3.11 4.64 1.73; H(l) 3.90 0.10 1.62; H(l) 5.39 1.59 3.16"}}, "notes_on_the_results": {"doubts": ["Another path has a saddle in rev-vdW-DF2, at +0.88 eV from this top."]}, "run_times": ["a search for a fragment's layers with the learned potential PET-MAD (174 atoms): 5,022 s on 16 vCPUs (AMD EPYC).", "anneals by molecular dynamics, and relaxations with a learned potential, and not DFT (129 atoms): 74 s on one shared H100.", "relaxations with a learned potential, and not DFT (129 atoms): 1 s on one shared H100.", "rev-vdW-DF2 relaxation of a slab in our DFT code, 4 runs (129 atoms): 98 to 174 s each on 16 vCPUs (AMD EPYC).", "rev-vdW-DF2 single point on a slab in our DFT code, with a search for lower electronic states, 3 runs (129 to 133 atoms): 54 to 475 s each on 16 vCPUs (AMD EPYC, Intel Xeon).", "a search for a fragment's poses with the learned potential PET-MAD (88 atoms): 585 s on 16 vCPUs (Intel Xeon).", "a search for a step's saddles with the learned potential PET-MAD, 2 runs (88 to 133 atoms): 531 to 2,469 s each on 16 vCPUs (AMD EPYC, Intel Xeon).", "a search for a fragment's poses among spectators with the learned potential PET-MAD (133 atoms): 1,193 s on 16 vCPUs (AMD EPYC).", "rev-vdW-DF2 search for a saddle and its ends in our DFT code, with the learned potential PET-MAD choosing the steps (133 atoms): 1,189 s on 16 vCPUs (AMD EPYC).", "r²SCAN+rVV10 single point on a slab in our DFT code, with a search for lower electronic states, 2 runs (129 to 133 atoms): 218 to 689 s each on 16 vCPUs (AMD EPYC, Intel Xeon).", "optB88-vdW single point on a slab in our DFT code, with a search for lower electronic states, 2 runs (129 to 133 atoms): 62 to 164 s each on 16 vCPUs (AMD EPYC, Intel Xeon).", "RPBE single point on a slab in our DFT code, with a search for lower electronic states, 2 runs (129 to 133 atoms): 53 to 56 s each on 16 vCPUs (AMD EPYC).", "rev-vdW-DF2 force constants of an adsorbate by finite differences in our DFT code (133 atoms): 776 s on 16 vCPUs (AMD EPYC)."]}